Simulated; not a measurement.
{"film": "amorphous Ga–Zn oxide (Ga:Zn = 1:5)", "defect": "one H in an oxygen vacancy", "method": "Plane-wave PAW DFT in VASP 6.6.1, with the potentials In_d, Ga_d_GW, Zn, O and H, at 450 eV, in a periodic amorphous cell of about 72 metal atoms, made self-consistent at the one k-point (¼, ¼, ¼). Each run begins with a rough one in PBEsol, which in a charged cell gives a BRMIX warning, as it starts from neutral atoms. Every run is a single point at a structure that r²SCAN relaxed in our DFT code, in a cell that a learned potential had quenched. A defect's structure is a minimum from a search about one site. It needn't be the lowest there, nor its charge the stable one. The cell has one defect for about 100 O, and a uniform background cancels any charge. Its O are matched to the perfect film's by the least movement, which also names any vacant site, and a distance from the defect is from the nearest of that site and its H. r²SCAN and LAK are meta-GGAs, and HSE06 is a screened hybrid. A shift is a core electron's binding energy, as XPS sees it, less its element's mean in the perfect cell. An initial-state shift has no hole, and is that of the depth of r²SCAN's 1s level, for the metals too. A shift with the hole comes from the cost in total energy of taking an electron from one atom's O 1s, In 3d, Ga 2p or Zn 2p shell and out of the cell, while the valence electrons relax, without spin, and the atoms and the other core electrons are held. That cost less the 1s level's depth is set against its mean over eight O, or two atoms of that metal, drawn at random from the perfect cell, and the difference is added to the initial-state shift. A defect's cell is aligned with the perfect one on the levels of the half of the atoms that lie furthest from the defect. The atoms described are any hydroxyl's O, the nearest metal to any H on metal and, where electrons are trapped, the nearby metal or pair of metals whose spheres gain most s electrons in r²SCAN. Beside an H, those must also match the metals that hold the electrons in our DFT code. If that leaves no O or no metal, the most changed one is added, which is that within 4 Å whose 1s level the defect moves most, up or down. In, Ga and Zn count as bonded to O within 2.65, 2.35 and 2.5 Å, and to H within 2.45, 2.2 and 2.25, and H to O within 1.3.", "film's_making": "The film is modelled by 7 cubic, periodic and stoichiometric cells of 150 atoms, with no surface and no hydrogen of their own. A learned potential cooled each from a melt, at 30 K/ps from 1,900 to 700 K, at no pressure. Most compositions were cooled more slowly, but those like this one then tend to crystallise. 1 more of this film's cells was dropped for beginning to crystallise. r²SCAN relaxed the cells to zero pressure, though a cube keeps a shear stress of about 1 GPa, and aged them: it put a vacancy (neutral, and +2) or a proton at each O, or a hydride beside each metal atom, relaxed, undid that and relaxed again, and kept any form that was over 0.04 eV lower with no O–O or metal–metal bond. A wider search can still find lower ones. A sputtered or ALD film isn't made so, and its structure may differ.", "known_errors": "An initial-state shift can have the wrong sign beside a defect: in our first 450 or so defects, r²SCAN's hole added 0.4 to 1.0 eV at a hydroxyl, and took 0.3 to 1.0 eV from a metal with trapped electrons, 0.2 ± 0.1 from a hydride's metal and 0.1 ± 0.2 from an O beside a vacancy. Beside a charged defect that was alone, with no free carriers, the shifts would be roughly 0.2 eV higher for each positive charge and lower for each negative one, which can be 100% of them, and that isn't added. The few drawn atoms leave the zero of the shifts with a hole unsure by about 0.04 eV, or 8% of a shift of 0.5 eV. In five defects' cells, a cutoff of 600 eV or four k-points moved r²SCAN's shifts by at most 0.01 eV, or 2% of their mean size. Between gases, such shifts were within about 5% of those of PySCF with all electrons, though each metal had only two or three gases. No larger cell was tried, and no second code has repeated a film.", "lab_check": "Against hydroxyls' measured O 1s shifts in eight crystalline hydroxides and oxyhydroxides, r²SCAN's were 14% (0.16 eV) off on average, mostly too small, which passes our bar of 25%. LAK's and HSE06's were 12% off. In amorphous InGaZnO₄, ZnGa₂O₄ and ZnAl₂O₄, seven separations of O 1s from a metal's line, less the same in that metal's own oxide, were 92% (0.23 eV) off in r²SCAN, which misses that bar, though the sources themselves scatter by 0.1 to 0.3 eV. The shifts of metal–metal bonds in GaSe and InSe had the right sign and were 33% too small, but are too few for a test. No shift at a vacancy or a hydride was checked.", "series": "XPS shifts: single H atoms in oxygen vacancies in amorphous Ga–Zn oxide (Ga:Zn = 1:5)", "cell": {"name": "cell 4, site 141", "atoms_with_no_defect": "Ga12 Zn60 O78", "side_Å": 12.46, "film's_density_g/cm³": 5.27}, "charge": "+1", "hydrogen_is": "H on metal", "metals_about_the_vacant_site_in_the_perfect_film": "GaZn2", "atoms_within_4_Å_of_the_defect_or_described_below,_by_their_numbers_in_this_cell,_xyz_in_Å": "the vacant site: -0.06 0.25 -0.14; H 149: 0.00 0.00 0.00; Zn 67: -1.37 -0.70 -0.50; Zn 60: 1.07 0.30 1.25; O 139: 2.11 1.47 -0.03; O 122: -1.70 2.28 0.50; O 146: 0.44 -1.06 2.56; Ga 3: -1.93 2.11 -1.31; O 86: -1.08 -1.99 -1.88; O 90: -2.74 -0.75 0.76; O 140: -2.37 0.48 -2.03; Zn 68: 1.11 3.00 -0.66; O 89: -0.39 2.58 -2.21; Zn 12: -3.11 1.07 1.41; O 147: 1.00 0.15 -3.55; Zn 47: 0.42 -1.66 -3.16; Zn 56: -0.89 -0.12 3.52; O 145: 2.22 1.12 2.74; Ga 11: -0.19 1.47 -3.74", "atoms": [{"line": "O 1s of atom 140", "is": "the most changed O within 4 Å", "neighbours_(and_how_many_O_each_metal_has)": "Ga at 1.84 Å (4 O), Zn at 2.03 Å (4 O), Zn at 2.09 Å (4 O), Zn at 2.17 Å (3 O)", "from_the_defect_Å": 2.99, "in_the_perfect_film": "Ga at 1.81 Å (4 O), Zn at 1.93 Å (4 O), Zn at 1.96 Å (4 O)", "moved_from_there_Å": 0.2, "initial-state_shift_in_r²SCAN_eV": -0.02, "of_which_the_change_from_the_perfect_film_eV": 0.39, "shift_with_the_hole_eV": {"r²SCAN": -0.01, "LAK": 0.02, "HSE06": 0.0}}, {"line": "Zn 2p of atom 67", "is": "the nearest metal to an H on metal", "neighbours": "O at 1.87, 1.90 and 2.17 Å; H at 1.62 Å; nearest metal Zn at 2.95 Å", "from_the_defect_Å": 1.62, "in_the_perfect_film": "O at 1.90, 1.92, 1.98 and 2.34 Å; nearest metal Ga at 2.99 Å", "moved_from_there_Å": 1.1, "initial-state_shift_in_r²SCAN_eV": 0.18, "of_which_the_change_from_the_perfect_film_eV": 0.21, "shift_with_the_hole_eV": {"r²SCAN": -0.06, "LAK": -0.12, "HSE06": -0.1}}], "other_atoms_within_4_Å": {"columns": "the atom (and its neighbours), its distance from the defect in Å, its initial-state shift in r²SCAN, and the change in that from the perfect film, in eV", "rows": ["Zn 60 (3 O and 1 H, was 4 O) 1.68 0.76 0.31", "O 139 (Zn4) 2.49 -0.30 0.16", "O 122 (Ga2Zn, was Ga2Zn2) 2.68 0.27 0.23", "O 146 (GaZn2, was GaZn3) 2.81 -0.09 -0.33", "Ga 3 (4 O) 2.89 0.41 0.40", "O 86 (Zn4) 2.94 -0.18 0.06", "O 90 (GaZn2) 2.95 -0.46 0.01", "Zn 68 (4 O) 3.04 0.09 -0.06", "O 89 (Ga2Zn2) 3.13 0.94 0.03", "Zn 12 (4 O) 3.52 -0.33 0.08", "O 147 (GaZn2) 3.58 -0.18 0.04", "Zn 47 (4 O) 3.60 -0.31 -0.04", "Zn 56 (4 O) 3.63 0.15 0.24", "O 145 (Zn4) 3.70 0.19 -0.15", "Ga 11 (4 O) 3.80 0.38 0.28"]}, "initial-state_shifts_in_r²SCAN_of_the_cell's_77_O": {"mean_change_from_the_perfect_film_of_the_9_within_4_Å_eV": 0.05, "greatest_eV": {"here": 0.94, "at_the_same_sites_in_the_perfect_film": 0.91}, "number_over_+0.8_eV": {"here": 1, "at_the_same_sites_in_the_perfect_film": 1}}, "rough_addition_to_the_shifts_beside_the_defect_if_it_were_alone,_with_no_background_or_free_carriers,_as_a_point_charge_in_the_film's_calculated_static_permittivity_eV": 0.24, "mean_seconds_for_one_hole_on_16_vCPUs,_with_the_last_two_starting_from_r²SCAN's_orbitals": {"the start in PBEsol": 202, "r²SCAN": 256, "LAK": 332, "HSE06": 1874}, "run_times": ["r²SCAN ground state, with core levels and field gradients, in VASP, 2 runs (150 atoms): 481 to 489 s each on 16 vCPUs (AMD EPYC).", "single points with a core hole in r²SCAN, then LAK, then HSE06, in VASP, 2 runs (150 atoms): 2,278 to 3,050 s each on 16 vCPUs (AMD EPYC, Intel Xeon).", "LAK ground state, with core levels and field gradients, in VASP (150 atoms): 289 s on 16 vCPUs (AMD EPYC).", "HSE06 ground state, with core levels and field gradients, in VASP (150 atoms): 1,828 s on 16 vCPUs (AMD EPYC)."]}